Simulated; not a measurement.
{"step": "the O vacancy + H₂ → 2 H on its cations", "site": "a vacancy of O", "place": "5.2 Å into the amorphous Al₂O₃ from interface 1, the upper As-terminated (001) face of In₀.₅Ga₀.₅As under Al₂O₃", "stack": "Al₂O₃ on As-terminated In₀.₅Ga₀.₅As(001)", "series": ["the reactions of one O vacancy (at O140, a vacancy of O) in a stack of Al₂O₃ on As-terminated In₀.₅Ga₀.₅As(001), by the reagent", "the step the O vacancy + H₂ → 2 H on its cations, at the O vacancy of amorphous Al₂O₃ in a stack of Al₂O₃ on As-terminated In₀.₅Ga₀.₅As(001), by its depth at interface 1, the upper As-terminated (001) face of In₀.₅Ga₀.₅As under Al₂O₃"], "model": "The clean cell has 247 atoms and is 11.8 × 11.7 Å in the plane. It repeats 20 Å of In₀.₅Ga₀.₅As and 12 Å of amorphous Al₂O₃, with no vacuum. The cell is a periodic stack of 20 Å of In₀.₅Ga₀.₅As(001), at its own r²SCAN lattice in the plane, and 12 Å of amorphous Al₂O₃, of about 3.2 g/cm³. The alloy is ordered, with In and Ga in alternate planes that are normal to the interface. The channel's two faces have 13 As–Al and 4 As–H bonds, and 4 As–As between their own atoms. The film has just enough oxygen to close every shell. The learned potentials NEP89 and PET-MAD melted the film and cooled it over about 110 ps, with restraints that kept the faces' chosen bonds, the layers and a small dipole, and kept it from crystallising. It was chosen from several such quenches for a clean gap and a weak field in the channel, in r²SCAN. r²SCAN made and undid 12 defects in it, to let it settle, and relaxed its atoms and its period. A real interface has many local structures, and this is only one model. Its faces' As was allowed to bond to the film's metal but not to O, which sets a large dipole. Seven As atoms there are threefold. In HSE06 the film's bands, and probably its defects' levels with them, lie 1.7 eV lower against the channel than on a cation-terminated (001) face, and the barrier for electrons is 1.1 eV in place of 2.8. Measured barriers are nearer the latter.", "method": "Plane-wave PAW DFT in our DFT code, with waves that fade out about a cutoff of 510 eV and end at 561, the one k-point (¼, ¼, ¼) and 0.01 eV of Gaussian smearing. A model of springs sketched routes for this step, with its possible partners and the sides from which they meet. A learned potential followed those, and proposed 3 routes. The meta-GGA r²SCAN took a single point at each one's top, and relaxed the ends of the lowest 2, with all atoms free in a fixed lattice. It ran a climbing-image nudged elastic band of five inner images on 2 of them, and the one with about the lowest top is given, with a preference for the named bonds and for low ends. The screened hybrid HSE06 then relaxed that route's ends and band again. The values in the double range-separated hybrid HISS are single points on HSE06's structures. The values in r²SCAN+rVV10 and the GGA RPBE are single points on r²SCAN's structures. The periodic images of each stage's fitted dipole are removed by this study's own model of layered dielectrics. Every functional's start, top and end were solved with a search for lower electronic states. This is one step at one site of one model, and another mechanism can be lower. The energies have no vibrations, tunnelling or temperature.", "known_errors": "Against 10 measured activation energies of H₂'s reaction with dangling bonds and of the H's loss, with zero-point terms, HSE06 was 0.35 eV off on average (16% of their size). That missed our marks, but beat predicting no change between like cases. The others' mean misses were: HISS 0.36 eV (17%), r²SCAN 0.39 eV (18%). At the Si and Ge of a channel, its barriers counted from H₂ in the gas were on average 0.33 eV too low (21%), and its energies to free an H atom 0.48 eV too high (18%). Some of the measured barriers count from H₂ dissolved in the oxide, which could move that first error by 0.1 eV (6%) either way. Those are all in Si, SiGe, SiC or SiO₂, and no other material's, passivant's or step's energy was checked. In 162 cases drawn at random, a wider search from another seed found a top over 0.1 eV lower in r²SCAN for 11, by up to 1.05 eV (65% of its barrier). In 124 cases, VASP's r²SCAN barrier on the same structures differed by 0.01 eV on average (0.9%). A site alone was relaxed once from the clean stack's structure, with no search for lower forms. ", "conventions": "The reaction energy is the end's less the start's. Each is this route's own local minimum, with the reactants or the products side by side, and their lowest form can lie well under it. Atoms keep their numbers in the clean stack, but for added ones and the site's own H, which follow those, and z runs across the layers. Each near atom is given in one periodic image, so a bond may cross the cell's edge. An IAO charge is an atom's charge in our DFT code's intrinsic atomic orbitals.", "bonds_in_HSE06": {"broken": ["O231–Al240", "H248–H249"], "formed": ["Al118–O183", "Al150–H249", "Al185–H249", "O206–Al234", "Al234–H248"]}, "barrier_eV": {"HSE06": 0.39, "HISS": 0.43, "r²SCAN": 0.41, "r²SCAN+rVV10": 0.42, "RPBE": 0.44}, "reverse_barrier_eV": {"HSE06": 1.83, "HISS": 2.06, "r²SCAN": 1.86, "r²SCAN+rVV10": 1.84, "RPBE": 1.52}, "reaction_energy_eV": {"HSE06": -1.44, "HISS": -1.63, "r²SCAN": -1.45, "r²SCAN+rVV10": -1.42, "RPBE": -1.09}, "eV over the neutral site alone and H₂ in the gas": {"start": {"HSE06": 0.61, "HISS": 0.57, "r²SCAN": 0.53, "r²SCAN+rVV10": 0.42, "RPBE": 0.87}, "top": {"HSE06": 1.0, "HISS": 1.0, "r²SCAN": 0.94, "r²SCAN+rVV10": 0.84, "RPBE": 1.31}, "end": {"HSE06": -0.84, "HISS": -1.06, "r²SCAN": -0.92, "r²SCAN+rVV10": -0.99, "RPBE": -0.21}}, "agreement_of_the_functionals": {"spread_of_the_barrier": "0.05 eV, or 13% of HSE06's barrier", "all_give_the_reaction_energy_one_sign": true}, "paths": {"HSE06": {"distance_along_it_angstrom": [0.0, 1.33, 2.5, 3.97, 5.16, 6.23, 7.32], "uncorrected_energy_eV": [0.0, 0.3, 0.22, 0.4, -0.84, -1.28, -1.43], "lengths_angstrom": {"Al118–O183": [2.85, 2.24, 1.89, 1.85, 1.79, 1.88, 1.87], "Al150–H248": [3.52, 3.29, 3.27, 3.21, 3.14, 3.03, 3.34], "Al150–H249": [2.99, 2.81, 2.72, 2.56, 1.99, 1.77, 1.85], "Al185–H249": [2.56, 2.55, 2.56, 2.55, 1.71, 1.68, 1.69], "O206–Al234": [2.99, 1.88, 1.81, 1.84, 1.96, 2.05, 1.91], "O231–Al240": [2.08, 2.32, 2.68, 2.77, 2.83, 2.64, 2.8], "Al234–H248": [2.9, 3.48, 3.33, 2.08, 1.6, 1.62, 1.69], "H248–H249": [0.75, 0.76, 0.76, 0.79, 1.67, 2.12, 2.34]}}, "r²SCAN": {"distance_along_it_angstrom": [0.0, 1.32, 2.41, 3.97, 5.15, 6.24, 7.28], "uncorrected_energy_eV": [0.0, 0.27, 0.19, 0.42, -0.87, -1.31, -1.44], "lengths_angstrom": {"Al118–O183": [2.86, 2.27, 1.89, 1.86, 1.8, 1.9, 1.88], "Al150–H248": [3.5, 3.28, 3.27, 3.19, 3.17, 3.04, 3.34], "Al150–H249": [2.98, 2.79, 2.72, 2.56, 1.99, 1.78, 1.86], "Al185–H249": [2.54, 2.53, 2.55, 2.51, 1.7, 1.68, 1.68], "O206–Al234": [2.98, 1.88, 1.82, 1.84, 1.98, 2.07, 1.91], "O231–Al240": [2.07, 2.31, 2.66, 2.75, 2.82, 2.61, 2.79], "Al234–H248": [2.9, 3.47, 3.45, 2.1, 1.61, 1.62, 1.69], "H248–H249": [0.75, 0.76, 0.76, 0.79, 1.73, 2.14, 2.35]}}}, "hydrogen's_vibrations_in_r²SCAN": {"moving_atoms_with_all_others_held": ["H248", "H249"], "harmonic_modes_per_cm": {"start": [362, 499, 552, 569, 701, 4131], "top": [200, 565, 634, 879, 1065, 3430], "end": [754, 942, 1170, 1247, 1484, 1627], "H₂ in the gas": [4437]}, "note": "The top's unstable mode needs atoms that are held here, so it isn't among these, and the top's zero-point term keeps a mode too many.", "zero_point_energy_to_add_eV": {"barrier": {"H": -0.002, "D": -0.002}, "top_over_H₂_in_the_gas": {"H": 0.14, "D": 0.1}, "reverse_barrier": {"H": -0.028, "D": -0.02}, "reaction_energy": {"H": 0.025, "D": 0.018}}}, "rates": {"about": "Estimates as (kT/h) exp(−barrier/kT), with any zero-point term above, and with no entropy or tunnelling. They are for atoms that already lie as at that end, so the supply of a reactant isn't in them. A barrier under 0.15 eV has none, nor has a path with no top between its ends, or an end that is held or that lies over a dip. The isotope ratio is from the harmonic partition functions of the modes above. An error of 0.1 eV is a factor of 18 at 125 °C, and of 6 at 400 °C.", "forward at 125 °C": {"log10_per_second": {"HSE06": 8.0, "HISS": 7.5, "r²SCAN": 7.8, "r²SCAN+rVV10": 7.6, "RPBE": 7.4}, "spread_in_decades": 0.6, "rate_over_that_with_D_for_every_moving_H": 1.1}, "forward at 400 °C": {"log10_per_second": {"HSE06": 10.2, "HISS": 9.9, "r²SCAN": 10.1, "r²SCAN+rVV10": 10.0, "RPBE": 9.9}, "spread_in_decades": 0.3, "rate_over_that_with_D_for_every_moving_H": 1.1}, "reverse at 125 °C": {"log10_per_second": {"HSE06": -9.9, "HISS": -12.8, "r²SCAN": -10.3, "r²SCAN+rVV10": -10.0, "RPBE": -6.0}, "spread_in_decades": 6.8, "rate_over_that_with_D_for_every_moving_H": 0.9}, "reverse at 400 °C": {"log10_per_second": {"HSE06": -0.3, "HISS": -2.1, "r²SCAN": -0.6, "r²SCAN+rVV10": -0.4, "RPBE": 2.0}, "spread_in_decades": 4.1, "rate_over_that_with_D_for_every_moving_H": 0.8}}, "electrons_in_HSE06": {"gap of In₀.₅Ga₀.₅As, eV": 0.52, "start": {"iao_charges": {"H248": 0.04, "H249": 0.0, "Al234": 0.93, "Al185": 1.01, "Al150": 1.24}, "localised orbitals over the valence edge of In₀.₅Ga₀.₅As": [{"eV": -1.42, "spin": "both", "filling": 1.0, "largest_shares": {"Al234": 0.18, "Al185": 0.15, "H249": 0.05, "Al150": 0.04}}]}, "top": {"iao_charges": {"H248": -0.05, "H249": 0.05, "Al234": 1.33, "Al185": 0.86, "Al150": 1.02}, "localised orbitals over the valence edge of In₀.₅Ga₀.₅As": [{"eV": 0.07, "spin": "both", "filling": 1.0, "largest_shares": {"Al185": 0.26, "Al150": 0.17, "H249": 0.14, "O228": 0.1}}]}, "end": {"iao_charges": {"H248": -0.25, "H249": -0.26, "Al234": 1.18, "Al185": 1.23, "Al150": 1.27}, "localised orbitals over the valence edge of In₀.₅Ga₀.₅As": [{"eV": -2.94, "spin": "both", "filling": 1.0, "largest_shares": {"H248": 0.2, "O209": 0.09, "O183": 0.04}}]}}, "ends_in_HSE06": {"start": [{"atom": "H248", "bonds_angstrom": {"H249": 0.75}}, {"atom": "H249", "bonds_angstrom": {"H248": 0.75}}, {"atom": "Al234", "bonds_angstrom": {"O237": 1.804, "O183": 1.813, "O211": 1.875}, "bond_angles_degrees": [87.0, 108.3, 127.7]}, {"atom": "Al185", "bonds_angstrom": {"O229": 1.813, "O217": 1.851, "O228": 1.874, "O170": 1.904}, "bond_angles_degrees": [85.3, 86.1, 86.6, 90.0, 120.2, 167.7]}, {"atom": "Al150", "bonds_angstrom": {"O224": 1.757, "O134": 1.782, "O228": 1.791, "O195": 1.878}, "bond_angles_degrees": [88.3, 97.2, 97.8, 100.4, 126.2, 131.2]}], "end": [{"atom": "H248", "bonds_angstrom": {"Al234": 1.687}}, {"atom": "H249", "bonds_angstrom": {"Al185": 1.687, "Al150": 1.854}, "bond_angles_degrees": [100.1]}, {"atom": "Al234", "bonds_angstrom": {"H248": 1.687, "O237": 1.788, "O211": 1.882, "O206": 1.908, "O183": 1.942}}, {"atom": "Al185", "bonds_angstrom": {"H249": 1.687, "O229": 1.788, "O217": 1.814, "O170": 1.84, "O228": 1.851}}, {"atom": "Al150", "bonds_angstrom": {"O224": 1.771, "O228": 1.815, "O134": 1.815, "H249": 1.854, "O195": 1.899}}]}, "near_atoms_in_HSE06_angstrom": {"start": {"H249": [-0.59, 0.93, -0.18], "H248": [-1.12, 1.37, 0.12], "Al234": [0.52, -1.02, 0.27], "O224": [1.84, 1.03, 1.41], "O211": [-0.73, -2.17, -0.52], "Al185": [0.74, 0.38, -2.29], "Al150": [2.38, 1.27, -0.25], "O237": [2.1, -1.45, 1.02], "O183": [-0.05, -0.62, 1.95], "O209": [-2.72, -0.38, 1.2], "Al230": [-0.13, -2.41, -2.19], "Al240": [1.76, -0.43, 2.6], "O136": [-1.06, 1.88, 2.48], "O229": [0.07, -1.02, -3.24], "O228": [1.54, 1.96, -1.68], "Al192": [-3.42, 0.35, -0.18], "O217": [-0.63, 1.45, -2.9], "Al173": [-1.59, 0.16, 2.4], "O174": [-0.78, 3.42, -1.02], "O244": [1.03, 3.38, 1.11], "O164": [-3.16, 2.07, -0.31], "O215": [1.67, -2.64, -2.34], "Al190": [0.31, 2.97, -2.43], "O195": [3.8, 0.37, -1.09], "O206": [0.66, -3.76, 1.44], "O170": [2.31, 0.13, -3.35], "Al196": [-0.46, 4.1, 0.58], "O134": [3.48, 2.63, 0.05], "Al129": [3.22, -2.75, 0.96], "Al200": [1.81, -1.54, -3.78], "Al118": [-0.44, -1.66, 4.56], "Al119": [3.84, 0.93, -2.81], "O231": [1.31, -2.04, 3.83]}, "top, those over 0.1 Å from the start": {"H249": [0.0, 0.0, 0.0], "H248": [-0.53, -0.12, 0.57], "Al234": [0.36, -1.93, 1.07], "O224": [1.73, 1.05, 1.35], "O211": [-0.71, -2.33, -0.36], "Al185": [0.8, 0.51, -2.36], "Al150": [2.23, 1.21, -0.39], "O183": [0.14, -0.98, 2.59], "Al230": [-0.1, -2.3, -2.09], "Al240": [1.88, -0.28, 2.53], "O228": [1.7, 2.18, -1.91], "O217": [-0.6, 1.55, -2.97], "Al173": [-2.14, 0.45, 2.66], "Al190": [0.33, 3.07, -2.52], "O195": [3.83, 0.4, -1.18], "O206": [0.65, -3.69, 1.54], "O170": [2.31, 0.2, -3.49], "Al118": [-0.35, -1.58, 4.27], "Al119": [3.8, 1.01, -2.87], "O231": [1.47, -2.48, 4.16]}, "end, those over 0.1 Å from the start": {"H249": [1.2, -0.09, -0.97], "H248": [-0.47, -0.33, 0.66], "Al234": [0.32, -1.78, 1.0], "O224": [1.72, 1.06, 1.32], "O211": [-0.7, -2.41, -0.45], "Al185": [0.8, 0.54, -2.48], "Al150": [2.3, 1.26, -0.34], "O183": [0.17, -0.9, 2.72], "Al240": [1.93, -0.24, 2.56], "O229": [0.08, -0.96, -3.13], "O228": [1.55, 2.07, -1.78], "Al173": [-1.45, 0.06, 2.32], "Al190": [0.27, 3.08, -2.44], "O206": [0.63, -3.59, 1.52], "O170": [2.32, 0.19, -3.46], "Al118": [-0.35, -1.59, 4.39], "O231": [1.49, -2.47, 4.2]}}, "other_routes_in_r²SCAN": ["Its top lies 0.24 eV over the given one's."], "run_times": ["r²SCAN relaxation in our DFT code (247 atoms): 162 s on 16 vCPUs (AMD EPYC).", "r²SCAN single point with a search for lower states in our DFT code, 5 runs (246 to 248 atoms): 108 to 391 s each on 32 vCPUs (AMD EPYC, AMD EPYC 9755, Intel Xeon).", "sketches of the reaction's routes from a model of springs: 5 s on 2 vCPUs (AMD EPYC).", "searches for saddles and their ends with a learned potential, and not DFT (248 atoms): 40 s on one shared H100.", "r²SCAN single point in our DFT code, 3 runs (248 atoms): 109 to 291 s each on 16 vCPUs (Intel Xeon, Intel Xeon 6975P-C).", "r²SCAN relaxation of a reaction's end in our DFT code, 5 runs (246 to 248 atoms): 160 to 830 s each on 16 vCPUs (AMD EPYC, Intel Xeon).", "r²SCAN elastic band in our DFT code, 2 runs (248 atoms): 1,240 to 1,935 s each on 32 vCPUs (AMD EPYC 9755, Intel Xeon).", "HSE06 relaxation in our DFT code (247 atoms): 280 s on 32 vCPUs (AMD EPYC).", "HSE06 single point with a search for lower states in our DFT code (247 atoms): 54 s on one H200.", "HSE06 relaxation of a reaction's end in our DFT code, 2 runs (248 atoms): 306 to 480 s each on 32 vCPUs (AMD EPYC, Intel Xeon).", "HSE06 elastic band in our DFT code (248 atoms): 182 s on one H100.", "HSE06 single point with a search for lower states in our DFT code, 4 runs (246 to 248 atoms): 54 to 96 s each on one H100.", "HSE06 relaxation of a reaction's end in our DFT code (246 atoms): 20 s on one H100.", "HISS single point with a search for lower states in our DFT code, 4 runs (246 to 248 atoms): 67 to 97 s each on one H100.", "HISS single point with a search for lower states in our DFT code (247 atoms): 81 s on one H200.", "RPBE single point with a search for lower states in our DFT code, 5 runs (246 to 248 atoms): 78 to 226 s each on 32 vCPUs (AMD EPYC, Intel Xeon).", "r²SCAN+rVV10 single point with a search for lower states in our DFT code, 5 runs (246 to 248 atoms): 88 to 339 s each on 32 vCPUs (AMD EPYC, Intel Xeon).", "r²SCAN displacements of hydrogen in our DFT code, 3 runs (248 atoms): 459 to 1,608 s each on 16 vCPUs (AMD EPYC, Intel Xeon)."]}